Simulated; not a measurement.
{"material": "amorphous Si₆₂Ca₂₂Al₁₆ oxynitride with 59% N", "family": "silicate glasses and oxynitrides", "design": {"base": "Si", "second": "Al", "second_percent": 16, "third": "Ca", "third_percent": 22, "fourth": null, "fourth_percent": 0, "nitrogen": 59}, "nominal_atomic_percent": {"Al": 6.92, "Ca": 9.51, "N": 33.49, "O": 23.27, "Si": 26.81}, "method": "The learned potential PET-MAD-S 1.6 cooled 6 melts of about 101 atoms (starting temperature 3900 to 4300 K) at 85 to 95 K/ps, with its pressure corrected to DFT's, to 45% of their starting temperature, and then to 300 K in a few ps. r²SCAN+rVV10 then relaxed each glass's atoms and volume at 0 K. Springs kept the hot anions from pairing. So fast a quench leaves more disorder than a real glass has, and the composition may really crystallise or unmix. VASP then calculated the cells in r²SCAN+rVV10 at one k-point, without spin. A cell counts as relaxed if no force is over 0.15 eV/Å. A learned potential proposes how the ions follow a strain or a field, and directions in which it slides are pinned. That can leave one cell's modulus a fifth too high. The moduli are Voigt's averages, an upper bound. Neighbours are counted within 1.32 times the cation's usual distance to its three nearest anions, and their means are over the cations. The mean bond length averages each kind of bond's median. The formation energy is from the elements' crystals and molecules, whose runs had their own cutoff and k-meshes, with no correction. The electrons' responses are plain r²SCAN's. The spectrum is of independent electrons on a finer mesh, with the empty bands raised by HSE06's shift. Tauc's line is fitted where α is 30,000 to 200,000 per cm, and no gap is given where it ends well below the cells' lowest transitions. The index is at 633 nm, from ε∞ in a finite field, with that spectrum's dispersion.", "check_against_measurements": {"summary": "Against measurements on dense films and bulk glasses of oxides and oxynitrides, this method's mean error, and its root-mean-square error in a change, were: density 1% low and 5% (45 cases); Young's modulus 18% low and 21% (29 cases); index 1% high and 3% (34 cases); dielectric constant κ 3% low and 37% (76 cases); Tauc gap 13% low and 23% (31 cases, and 1 with no value). Over amorphous materials of all sorts, they were 1% high and 2% for 50 bond lengths, and 1% high and 13% for 53 coordination numbers. No formation energy or thermal conductivity was compared.", "properties": {"density": {"bar": "met", "least_change_taken_as_resolved": "12%"}, "Young's modulus": {"bar": "missed, with an error in a change of 21% (23% among films), against a bar of 11% and 64% for predicting no change", "least_change_taken_as_resolved": "26%"}, "refractive index": {"bar": "missed, with an error in a change of 4.1% among films, against a bar of 3.5% and 19% for predicting no change", "least_change_taken_as_resolved": "7%"}, "dielectric constant κ": {"bar": "missed, with an error in a change of 37% (45% among films), against a bar of 15% and 90% for predicting no change", "least_change_taken_as_resolved": "45%"}, "Tauc gap": {"bar": "missed, with an error in a change of 23%, against a bar of 9% and 39% for predicting no change", "least_change_taken_as_resolved": "26%"}, "mean bond length": {"bar": "missed, with an error in a change of 2.7% among films, against a bar of 2% and 22% for predicting no change", "least_change_taken_as_resolved": "4%"}, "mean coordination number": {"bar": "missed, with an error in a change of 13% (15% among films), against a bar of 10% and 69% for predicting no change", "least_change_taken_as_resolved": "17%"}}}, "density_g_per_cm3": {"mean": 2.936, "standard_error": 0.018, "cells": 6}, "youngs_modulus_gpa": {"mean": 139.386, "standard_error": 6.935, "cells": 6}, "refractive_index": {"mean": 1.863, "standard_error": 0.006, "cells": 4}, "static_dielectric_constant": {"mean": 9.948, "standard_error": 0.41, "cells": 4}, "tauc_gap_ev": {"mean": 4.966, "standard_error": 0.102, "cells": 4}, "mean_coordination": {"mean": 4.487, "standard_error": 0.014, "cells": 6}, "mean_bond_length_angstrom": {"mean": 1.953, "standard_error": 0.005, "cells": 6}, "formation_energy_ev_per_atom": {"mean": -1.978, "standard_error": 0.013, "cells": 6}, "reuss_lower_bound_on_youngs_modulus_gpa": 130.602, "neighbours": {"Al": {"N": {"number": 2.643, "median_distance_angstrom": 1.889}, "O": {"number": 1.524, "median_distance_angstrom": 1.793}}, "Ca": {"N": {"number": 3.0, "median_distance_angstrom": 2.522}, "O": {"number": 3.07, "median_distance_angstrom": 2.42}}, "N": {"Al": {"number": 0.55, "median_distance_angstrom": 1.889}, "Ca": {"number": 0.847, "median_distance_angstrom": 2.522}, "Si": {"number": 2.218, "median_distance_angstrom": 1.725}}, "O": {"Al": {"number": 0.454, "median_distance_angstrom": 1.793}, "Ca": {"number": 1.241, "median_distance_angstrom": 2.42}, "Si": {"number": 1.433, "median_distance_angstrom": 1.656}}, "Si": {"N": {"number": 2.765, "median_distance_angstrom": 1.725}, "O": {"number": 1.247, "median_distance_angstrom": 1.656}}}, "spectrum": {"note": "Near and below the gap it includes the defect states that so fast a quench leaves.", "photon_energy_ev": [4.0, 4.5, 5.0, 5.5, 6.0, 6.5, 7.0, 7.5, 8.0], "epsilon_2": [0.002, 0.015, 0.064, 0.185, 0.519, 0.952, 1.723, 2.305, 2.797]}, "notes_on_the_results": {"remarks": ["HSE06's highest filled and lowest empty levels at Γ, which may be a defect's, lie 4.20, 4.36, 3.96, 4.59 eV apart in the cells. It puts the six levels on each side of the gap 0.96 eV further apart, on average, than r²SCAN does.", "Tauc's line is fitted to the cells' mean r²SCAN spectrum of independent electrons, raised by that much, where α is 30,000 to 200,000 cm⁻¹. α first reaches 10,000 cm⁻¹ at 5.10 eV and 100,000 cm⁻¹ at 6.25 eV.", "The cells' own indices are 1.870, 1.846, 1.862, 1.876, and those cells' mean density is 2.916 g/cm³."]}, "run_times": ["melt and quench on the learned potential PET-MAD-S 1.6 (with VASP's single points, to correct its pressure), 6 runs (97 to 104 atoms): 5,362 to 8,436 s each on 4 vCPUs (AMD EPYC).", "r²SCAN+rVV10 relaxation in VASP, 6 runs (97 to 104 atoms): 302 to 1,426 s each on 16 vCPUs (AMD EPYC, Intel Xeon).", "r²SCAN response to a field in VASP, 4 runs (97 to 104 atoms): 1,335 to 2,182 s each on 16 vCPUs (AMD EPYC).", "r²SCAN+rVV10 force constants in VASP, 4 runs (97 to 104 atoms): 546 to 713 s each on 16 vCPUs (AMD EPYC, Intel Xeon).", "r²SCAN+rVV10 elastic constants in VASP, 6 runs (97 to 104 atoms): 725 to 1,204 s each on 16 vCPUs (AMD EPYC, Intel Xeon).", "HSE06 levels in VASP, 4 runs (97 to 104 atoms): 104 to 287 s each on 16 vCPUs (AMD EPYC).", "r²SCAN optical spectrum in VASP, 4 runs (97 to 104 atoms): 649 to 771 s each on 16 vCPUs (AMD EPYC)."]}